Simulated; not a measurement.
{"formula": "Zr2CuAu", "space_group": "Pmma", "property": "Mössbauer parameters", "of": {"nucleus": "197Au"}, "method": {"name": "r²SCAN", "program": "dft", "known_error": "Those of linear gold(I) were 11 to 38% too small, and those of square-planar gold(III) up to 1.9 mm/s off, most of all where the measured one is near zero."}, "notes": ["Spin–orbit coupling is left out, which can move the gradients at and beside Au. In our tests it moved some heavy elements' by next to nothing, and Bi's in Bi₂Se₃ by over half.", "The line was fitted to shifts from −1.47 to +2.45 mm/s, so one outside that range may be further off."], "values": {"sites": {"Au": {"isomer_shift_mm_per_s": null, "quadrupole_splitting_mm_per_s": -1.46, "Vzz_1e21_V_per_m2": -12.9, "asymmetry": 0.65, "Vzz_axis": "along c (towards a neighbouring Zr)"}}}, "structure": {"cell": {"a": 4.886, "b": 4.833, "c": 6.362}, "sites": [["Zr", "2e", 0.25, 0, 0.1526], ["Zr", "2f", 0.25, 0.5, 0.8448], ["Cu", "2e", 0.25, 0, 0.6104], ["Au", "2f", 0.25, 0.5, 0.3837]], "relaxed_in": "r²SCAN", "starting_structure": "a calculated one from the Open Quantum Materials Database"}, "ground_state": {"method": "r²SCAN", "program": "dft", "energy_above_hull_meV_per_atom": 45, "magnetic_order": "none"}, "notes_on_the_results": {"notes": ["The parameters are for atoms at rest. Velocities are for the γ ray of 77.3 keV. The splitting has the sign of eQVzz, for the ground level's tabulated quadrupole moment Q of +547 mb (Stone, IAEA, INDC(NDS)-0833, 2021).", "At Au the isomer shift comes out as +5.33 mm/s.", "By Löwdin's projections in the DFT code, Au's d orbitals hold 9.55 electrons, and dxy + dx²−y² − (dxz + dyz)/2 − dz² is +0.03, with z along the axis of Vzz. These counts move charge from anions to cations, so they compare only between sites with like neighbours, and to about 0.03 electron. A positive imbalance makes Vzz more positive, but uneven p orbitals, which aren't counted, often outweigh it.", "The isomer shift is against a source in Pt, from the density at the nucleus by a straight line that is fitted to the measured shifts of 12 sites. It misses those by nearly a fifth of their range, so the shift isn't given as a value."]}, "run_times": {"this_property": ["r²SCAN single point with electric field gradients (8 atoms, 2,592 k-points): 99 s on 4 vCPUs (Intel Xeon).", "r²SCAN single point with electric field gradients on a coarser k-mesh as a check (8 atoms, 1,260 k-points): 1.9 min on 4 vCPUs (Intel Xeon).", "r²SCAN single point (8 atoms, 588 k-points): 75 s on 4 vCPUs (Intel Xeon).", "Together these used 19 vCPU-minutes."]}}